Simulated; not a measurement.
{"formula": "La6Cu5Au", "space_group": "Immm", "property": "electric field gradients and quadrupole couplings", "method": {"name": "r²SCAN", "program": "dft", "known_error": "These runs use's own PAW data, which differ from the ground state's."}, "notes": ["The gradients are for atoms at rest. Vzz is the tensor's principal value of largest size. A coupling is the size of eQVzz/h, for the isotope's tabulated quadrupole moment Q (Stone, IAEA, INDC(NDS)-0833, 2021). A site's number counts its element's sites in the structure's order.", "Spin–orbit coupling is left out, which can move the gradients at and beside Au. In our tests it moved some heavy elements' by next to nothing, and Bi's in Bi₂Se₃ by over half."], "caution": "Some of these results are doubtful; see the notes after them.", "values": {"sites": {"La1": {"Vzz_1e21_V_per_m2": -2.08, "asymmetry": 0.07, "isotope": "139La", "quadrupole_coupling_size_MHz": 10.4, "highest_NQR_line_MHz": 2.22}, "La2": {"Vzz_1e21_V_per_m2": -1.43, "asymmetry": 0.59, "isotope": "139La", "quadrupole_coupling_size_MHz": 7.11, "highest_NQR_line_MHz": 1.47}, "Cu1": {"Vzz_1e21_V_per_m2": 1.09, "asymmetry": 0.94, "isotope": "63Cu", "quadrupole_coupling_size_MHz": 5.78, "highest_NQR_line_MHz": 3.29}, "Cu2": {"Vzz_1e21_V_per_m2": null}, "Cu3": {"Vzz_1e21_V_per_m2": 0.65, "asymmetry": 0.57, "isotope": "63Cu", "quadrupole_coupling_size_MHz": 3.45, "highest_NQR_line_MHz": 1.82}, "Au": {"Vzz_1e21_V_per_m2": 1.64, "asymmetry": 0.24, "Vzz_axis": "along a", "isotope": "197Au", "quadrupole_coupling_size_MHz": 21.7, "highest_NQR_line_MHz": 11.0}}}, "structure": {"cell": {"a": 5.187, "b": 7.355, "c": 15.567}, "sites": [["La", "4g", 0, 0.2438, 0], ["La", "8l", 0, 0.2534, 0.3309], ["Cu", "2b", 0, 0.5, 0.5], ["Cu", "4i", 0, 0, 0.1658], ["Cu", "4j", 0.5, 0, 0.3321], ["Au", "2c", 0.5, 0.5, 0]], "relaxed_in": "r²SCAN", "starting_structure": "a calculated one from the Alexandria database"}, "ground_state": {"method": "r²SCAN", "program": "dft", "energy_above_hull_meV_per_atom": 57, "magnetic_order": "none"}, "notes_on_the_results": {"notes": ["In 10²¹ V/m², Vzz comes out as −0.14 (asymmetry 0.53) at Cu2. That isn't given as a value, since it changes much with the k-points.", "At Au, a coarser mesh of k-points changes the gradient by 12%.", "By Löwdin's projections in the DFT code, Au's d orbitals hold 9.56 electrons, and dxy + dx²−y² − (dxz + dyz)/2 − dz² is 0.00, with z along the axis of Vzz. These counts move charge from anions to cations, so they compare only between sites with like neighbours, and to about 0.03 electron. A positive imbalance makes Vzz more positive, but uneven p orbitals, which aren't counted, often outweigh it.", "The gradient at Au is less sure than the known error says. Those of linear gold(I) were 11 to 38% too small, and those of square-planar gold(III) up to 1.9 mm/s off, most of all where the measured one is near zero.", "At La1, La2, Cu1 and Cu3, a coarser mesh of k-points may change the gradient by up to a quarter, or by 0.04 × 10²¹ V/m² where it is small.", "Where the asymmetry is near 1, Vzz's sign and axis say little."]}, "run_times": {"this_property": ["r²SCAN single point with electric field gradients (12 atoms, 576 k-points): 80 s on 4 vCPUs (Intel Xeon).", "r²SCAN single point with electric field gradients on a coarser k-mesh as a check (12 atoms, 320 k-points): 77 s on 4 vCPUs (Intel Xeon).", "r²SCAN single point (12 atoms, 320 k-points): 55 s on 16 vCPUs (Intel Xeon).", "Together these used 25 vCPU-minutes."]}}